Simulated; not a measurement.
{"formula": "Bi3AsTe3", "space_group": "P2_1/m", "property": "Seebeck coefficient against doping and temperature", "of": {"carriers": "electrons"}, "method": {"name": "Boltzmann equation at a constant relaxation time, on HSE06's bands with spin–orbit coupling, as our own script fitted them to its levels and r²SCAN's", "program": "The DFT code and BoltzTraP2 26.3.1", "known_error": "In our tests on five undoped semimetals at 300 K, it had the wrong sign in two, and missed the measured coefficients by 8 to 79 μV/K, while it gave another, Fe₂VAl, a false gap of about 1 eV. In later tests with the DFT code on ScAs and WSi₂, whose bands overlap by over 1 eV, it had the right signs, and missed their small coefficients by up to 7 μV/K. Our only test on a doped crystal whose bands overlap by over 0.1 eV in r²SCAN was Cu₃SbSe₄, which is really a semiconductor, and there it missed measured coefficients by up to 370 μV/K."}, "notes": ["BoltzTraP2 interpolated the bands from 713 k-points that symmetry leaves distinct, and misses further points near the edges by about 7 meV.", "Each mass is that of one parabolic band with as many electrons and the same conductivity or Seebeck coefficient. Those are of the electrons alone, and count the undoped crystal's own among them.", "The values without an axis are for grains of all orientations side by side. In so low a symmetry the axes are the conductivity's principal ones, which are found anew at each doping and temperature.", "While one sign of carrier conducts, the coefficient depends on how the relaxation time changes with energy, and not on its length. The second set of values has scattering in proportion to the density of states, which in doped crystals missed measurements by more, nearly always falling short, and sometimes had the wrong sign. Among undoped semimetals it had the measured sign in CoSi, NbP, NbAs, TaAs and ScAs, but on r²SCAN's bands not in Fe₂VAl.", "Doping only moves the Fermi level in the static crystal's bands, which is crude at 10²¹ per cm³. Phonon drag and polarons are left out, and whether the crystal can be so doped or so heated isn't calculated.", "The remaining notes are on the crystal's structure and ground state.", "Without spin–orbit coupling, the gap in r²SCAN+rVV10 of a compound of Pb, Bi or Po can be far wider than the real one, as it is in PbTe and Bi₂Te₃.", "With spin–orbit coupling a gap in r²SCAN+rVV10 is usually too narrow, so it needn't be nearer the real one than the gap without."], "caution": "Some of these results are doubtful; see the notes after them.", "values": {"net_doping_per_cm3": [1e+18, 1e+19, 1e+20, 1e+21], "seebeck_coefficient_microvolt_per_K": {"300 K": [-68, -77, -102, -41], "600 K": [-102, -106, -133, -72], "900 K": [-114, -116, -130, -94]}, "seebeck_coefficient_with_scattering_by_density_of_states_microvolt_per_K": {"300 K": [-60, -59, -47, -19], "600 K": [-86, -86, -84, -37], "900 K": [-100, -100, -98, -55]}, "seebeck_coefficient_by_axis_microvolt_per_K": {"best conducting": {"300 K": [-59, -65, -82, -48], "600 K": [-83, -87, -110, -82], "900 K": [-95, -97, -110, -105]}, "second": {"300 K": [-47, -57, -121, -35], "600 K": [-121, -126, -160, -63], "900 K": [-138, -140, -155, -82]}, "third": {"300 K": [-138, -150, -119, -36], "600 K": [-115, -118, -139, -67], "900 K": [-109, -111, -128, -92]}}, "conductivity_over_relaxation_time_1e18_per_ohm_m_s": {"300 K": [5.5, 5.8, 11, 91], "600 K": [12, 12, 16, 87], "900 K": [21, 22, 25, 83]}, "conductivity_over_relaxation_time_by_axis_1e18_per_ohm_m_s": {"best conducting": {"300 K": [8.8, 9.2, 16, 110], "600 K": [16, 16, 21, 110], "900 K": [26, 26, 29, 100]}, "second": {"300 K": [5.0, 5.2, 9.6, 96], "600 K": [11, 11, 15, 91], "900 K": [22, 22, 26, 85]}, "third": {"300 K": [2.6, 2.9, 7.7, 67], "600 K": [8.5, 8.7, 12, 64], "900 K": [16, 16, 19, 61]}}, "undoped_seebeck_coefficient_microvolt_per_K": {"300 K": -67, "600 K": -102, "900 K": -113}, "undoped_seebeck_coefficient_with_scattering_by_density_of_states_microvolt_per_K": {"300 K": -60, "600 K": -86, "900 K": -100}, "undoped_seebeck_coefficient_by_axis_microvolt_per_K": {"best conducting": {"300 K": -58, "600 K": -83, "900 K": -95}, "second": {"300 K": -46, "600 K": -120, "900 K": -138}, "third": {"300 K": -137, "600 K": -114, "900 K": -109}}, "undoped_conductivity_over_relaxation_time_1e18_per_ohm_m_s": {"300 K": 5.5, "600 K": 12, "900 K": 21}, "undoped_conductivity_over_relaxation_time_by_axis_1e18_per_ohm_m_s": {"best conducting": {"300 K": 8.8, "600 K": 16, "900 K": 26}, "second": {"300 K": 5.0, "600 K": 11, "900 K": 22}, "third": {"300 K": 2.6, "600 K": 8.5, "900 K": 16}}, "undoped_carriers_of_each_sign_per_cm3": {"300 K": 3.2e+19, "600 K": 8.9e+19, "900 K": 1.8e+20}, "fermi_level_above_the_conduction_band_bottom_eV": {"300 K": [0.07, 0.08, 0.13, 0.35], "600 K": [0.08, 0.09, 0.12, 0.34], "900 K": [0.1, 0.1, 0.12, 0.33]}, "conductivity_mass_in_electron_masses": {"300 K": [0.22, 0.23, 0.27, 0.31], "600 K": [0.28, 0.28, 0.29, 0.32], "900 K": [0.3, 0.3, 0.31, 0.34]}, "seebeck_mass_in_electron_masses": {"300 K": [0.66, 0.68, 0.91, 1.4], "600 K": [1.0, 1.0, 1.1, 1.2], "900 K": [1.1, 1.1, 1.2, 1.1]}, "highest_power_factor_over_relaxation_time_1e10_W_per_m_K2_s": {"300 K": 18, "600 K": 53, "900 K": 80}, "doping_at_that_power_factor_per_cm3": {"300 K": 4e+20, "600 K": 5e+20, "900 K": 7e+20}, "seebeck_coefficient_at_that_power_factor_microvolt_per_K": {"300 K": -69, "600 K": -103, "900 K": -116}, "with_a_coefficient_of_at_least_100_microvolt_per_K": {"highest_power_factor_over_relaxation_time_1e10_W_per_m_K2_s": {"300 K": 12}, "doping_at_that_power_factor_per_cm3": {"300 K": 1e+20}, "seebeck_coefficient_at_that_power_factor_microvolt_per_K": {"300 K": -100}}, "overlap_of_these_bands_eV": 0.08}, "structure": {"cell": {"a": 8.811, "b": 4.335, "c": 12.25, "beta": 90.6}, "sites": [["Bi", "2e", 0.0887, 0.25, 0.372], ["Bi", "2e", 0.1245, 0.25, 0.8703], ["Bi", "2e", 0.6139, 0.25, 0.3596], ["As", "2e", 0.1251, 0.25, 0.6265], ["Te", "2e", 0.1377, 0.25, 0.1291], ["Te", "2e", 0.6235, 0.25, 0.1186], ["Te", "2e", 0.6249, 0.25, 0.6332]], "relaxed_in": "r²SCAN+rVV10", "starting_structure": "a calculated one from the Alexandria database"}, "ground_state": {"method": "r²SCAN+rVV10", "program": "dft", "energy_above_hull_meV_per_atom": 73, "magnetic_order": "none"}, "notes_on_the_results": {"notes": ["The bands are r²SCAN's, corrected by a fit to HSE06's own levels at 36 k-points. Near the edges the fit misses a point that is left out of it by about 6 meV, on average.", "The bands have an overlap of 0.08 eV, against an overlap of 0.12 eV in r²SCAN with spin–orbit coupling. A narrow gap or an overlap can change much with the method, and these results with it. HSE06 was made self-consistent on a thin k-mesh, which can widen a narrow gap by about 0.05 eV.", "Within 0.3 eV of their bottom, the conduction bands have minima at a point near k = (0.12, 0, 0.36) (2 valleys), at a point near k = (0.08, 0, −0.14) (2 valleys, 0.04 eV higher), at a point near k = (0, 0.45, 0) (2 valleys, 0.10 eV higher) and at a point near k = (0, 0.44, 0.44) (2 valleys, 0.17 eV higher). Here k is in the reciprocal axes of the conventional cell. Valleys with a barrier of under 15 meV between them count as one.", "The undoped crystal's own electrons and holes change the coefficient by 10 μV/K or more up to 10²⁰ per cm³ at 300 K, up to 10²⁰ at 600 K and up to 10²⁰ at 900 K, and the second set's often at heavier doping and lower temperature too. Those values hang on the overlap, and on giving electrons and holes the same relaxation time.", "The undoped values hang on the overlap, and the coefficient above all on the assumption that electrons and holes have the same relaxation time.", "The highest power factor is sought among the dopings of 10¹⁷ to 10²¹ per cm³ that give the coefficient the carriers' own sign, and leave the Fermi level within 0.5 eV of the overlap. At 300 K its coefficient is under 100 μV/K in size, so the carriers' own conduction of heat would leave a poor thermoelectric.", "The remaining notes are on the crystal's structure and ground state.", "The crystal's strongest bonds, judged by their lengths, formed layers before its relaxation, and now form a three-dimensional network.", "Spin–orbit coupling takes the ground state's density of states at the Fermi level from 0.00 to 0.10 per eV per atom."]}, "run_times": {"this_property": ["r²SCAN single point, 2 runs (14 atoms): 12 s (24 k-points) and 25 s (84 k-points) on 4 vCPUs.", "r²SCAN single point with band energies, 5 runs (14 atoms, 48 k-points): from 25 s (bands at 11 k-points) to 87 s (bands at 95 k-points) on 4 vCPUs (Intel Xeon), summing to 4.7 min.", "r²SCAN+SOC single point with band energies, 15 runs (14 atoms, 48 k-points): from 21 s (bands at 6 k-points) to 1.7 min (bands at 65 k-points) on 16 vCPUs, summing to 15 min.", "Gaussian-process model of a hybrid's correction to the bands, 3 runs: 4 to 6 s each on 4 vCPUs (AMD EPYC), summing to 14 s.", "HSE06+SOC single point with band energies, 4 runs (14 atoms, 8 k-points, light settings): from 88 s (bands at 6 k-points) to 2.5 min (bands at 9 k-points) on 32 vCPUs, summing to 8.4 min.", "BoltzTraP2, band interpolation and Boltzmann transport (14 atoms, 12 bands, 713 irreducible k-points): 20 s on 4 vCPUs (AMD EPYC).", "BoltzTraP2, band interpolation and search for valleys (14 atoms, 12 bands, 713 irreducible k-points): 17 s on 4 vCPUs (AMD EPYC).", "Together these used 9.0 vCPU-hours."]}}